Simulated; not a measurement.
{"formula": "Rb3LiCe2O6", "space_group": "C2/m", "property": "refractive index and optical absorption", "method": {"name": "r²SCAN by independent particles, moved to HSE06's gap, without excitons, local fields, phonons or spin–orbit coupling", "program": "dft", "known_error": "In our tests on 54 crystals with direct gaps over 1.2 eV, it missed the refractive index measured below the gap by 3% on average, while Abbe numbers were about a quarter too high, and absorption near the edge was often only half the measured."}, "notes": ["r²SCAN misplaces the f levels of Ce, so the transitions from or to them are unreliable.", "The onsets share the error of HSE06's gap. In our three tests on gaps that end in an empty f level, HSE06 without spin–orbit coupling lay 0 to 1.1 eV above the measured optical gap.", "Coordinates of k are in the reciprocal axes of the conventional cell.", "The remaining notes are on the crystal's structure and ground state.", "The gap in r²SCAN is typically 20 to 30% too narrow, by our tests."], "caution": "Some of these results are doubtful; see the notes after them.", "values": {"refractive_index_at_long_wavelengths": 1.88, "electronic_permittivity": 3.52, "refractive_index_at_589_nm": 1.92, "refractive_index_at_589_nm_by_polarisation": {"perpendicular to the ab plane": 1.85, "along b": 1.95, "along a": 1.96}, "birefringence_at_long_wavelengths": 0.098, "birefringence_at_589_nm": 0.112, "abbe_number": 27, "onset_of_direct_absorption_at_1_per_μm_eV": 4.48, "onset_above_band_gap_eV": 0.22, "onset_of_direct_absorption_at_10_per_μm_eV": 4.66, "direct_absorption_at_589_nm_per_μm": 0, "efficiency_of_an_ideal_solar_cell_0.5_μm_thick_by_direct_absorption_percent": 0.0}, "structure": {"cell": {"a": 6.075, "b": 10.652, "c": 6.748, "beta": 106.84}, "sites": [["Rb", "2a", 0, 0, 0], ["Rb", "4g", 0, 0.3441, 0], ["Li", "2d", 0, 0.5, 0.5], ["Ce", "4h", 0, 0.1664, 0.5], ["O", "4i", 0.2032, 0, 0.6736], ["O", "8j", 0.243, 0.3172, 0.684]], "relaxed_in": "r²SCAN", "starting_structure": "a calculated one from the Alexandria database"}, "ground_state": {"method": "r²SCAN", "program": "dft", "energy_above_hull_meV_per_atom": 49, "magnetic_order": "none"}, "notes_on_the_results": {"notes": ["Every transition is moved up by 1.68 eV, which makes the least direct gap 4.35 eV, as in HSE06. The band gap in HSE06 is 4.26 eV, and without phonons nothing is absorbed between the two.", "The transition across r²SCAN's least direct gap, at the zone-boundary point k = (0, 0, 0.5), is forbidden or nearly so: its Kane energy 2|p|²/m is under 0.01 eV. No transition at that point up to 3.0 eV higher has a mean Kane energy of 1 eV.", "Some polarisation reaches 1 per μm at 4.45 eV, and at 4.63 eV all of them do, a spread of 0.18 eV. The first polarisation lies at 6° from a and the last nearly perpendicular to the ab plane, 77° apart. In between, the strongest absorption falls back to 1.5 per μm, at 4.56 eV.", "Up to 11 eV, the mean ε₂, smoothed by 0.1 eV, has peaks of 3.0 at 5.0 eV, 3.6 at 6.3 eV, 2.5 at 7.4 eV and 3.7 at 10.1 eV.", "Spin–orbit coupling, which is left out, narrows the least direct gap by 0.11 eV, and may move the onsets by as much."]}, "run_times": {"this_property": ["HSE06 single point with band energies (12 atoms, 45 k-points, bands at 7 k-points): 53 s on 16 vCPUs (Intel Xeon).", "r²SCAN single point with independent-particle optics (12 atoms, 100 k-points, 112 bands, k·p interpolation between the k-points): 1.7 min on 4 vCPUs (Intel Xeon).", "r²SCAN single point with independent-particle optics (12 atoms, 100 k-points, 1 k-point for the optics, 45 empty bands): 30 s on 4 vCPUs (Intel Xeon).", "Together these used 23 vCPU-minutes."]}}